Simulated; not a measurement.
{"formula": "Cm(IO3)3", "space_group": "P2_1/c", "property": "electric field gradients and quadrupole couplings", "method": {"name": "r²SCAN", "program": "dft", "known_error": "In our tests on 74 crystals, none a known magnet or with a U, 83 quadrupole couplings lay typically 10% from the measured ones, but small ones can be far off, and in four salts with nearly degenerate d orbitals Fe's Mössbauer splittings were mostly 1.6 to 3 times too large."}, "notes": ["The gradients are for atoms at rest. Vzz is the tensor's principal value of largest size. A coupling is the size of eQVzz/h, for the isotope's tabulated quadrupole moment Q (Stone, IAEA, INDC(NDS)-0833, 2021). A site's number counts its element's sites in the structure's order.", "Spin–orbit coupling is left out, which can move the gradients at and beside Cm and I. In our tests it moved some heavy elements' by next to nothing, and Bi's in Bi₂Se₃ by over half.", "The gradients are those of the magnetic state, whose order, uneven filling of the orbitals or slight distortion can give a site a gradient or an asymmetry that the structure's symmetry forbids. Where it makes a site's atoms differ, the largest is given. An NQR line leaves out the hyperfine field of that order, which would split it.", "The remaining notes are on the crystal's structure and ground state.", "A real form can lie above another if it is made at high pressure or temperature. DFT can also misrank two forms, as r²SCAN puts rutile above anatase, and hcp Co above bcc.", "Nearly all the compounds of Cm from which the hull is built are copies of like elements' compounds, so a missing competing phase is likelier than usual.", "The gap in r²SCAN is typically 20 to 30% too narrow, by our tests.", "With spin–orbit coupling a gap in r²SCAN is usually too narrow, so it needn't be nearer the real one than the gap without.", "r²SCAN can choose the wrong magnetic order, or give one to a crystal that really has none."], "caution": "Some of these results are doubtful; see the notes after them.", "values": {"sites": {"Cm": {"Vzz_1e21_V_per_m2": null}, "I1": {"Vzz_1e21_V_per_m2": -53.1, "asymmetry": 0.06, "Vzz_axis": "at 60° to its shortest bond (to O)", "isotope": "127I", "quadrupole_coupling_size_MHz": 884, "highest_NQR_line_MHz": 265}, "I2": {"Vzz_1e21_V_per_m2": -53.8, "asymmetry": 0.04, "Vzz_axis": "at 61° to its shortest bond (to O)", "isotope": "127I", "quadrupole_coupling_size_MHz": 894, "highest_NQR_line_MHz": 268}, "I3": {"Vzz_1e21_V_per_m2": -53.0, "asymmetry": 0.05, "Vzz_axis": "at 58° to its shortest bond (to O)", "isotope": "127I", "quadrupole_coupling_size_MHz": 881, "highest_NQR_line_MHz": 264}, "O1": {"Vzz_1e21_V_per_m2": 14.3, "asymmetry": 0.13, "isotope": "17O", "quadrupole_coupling_size_MHz": 8.88, "highest_NQR_line_MHz": 2.65}, "O2": {"Vzz_1e21_V_per_m2": 14.4, "asymmetry": 0.23, "isotope": "17O", "quadrupole_coupling_size_MHz": 8.94, "highest_NQR_line_MHz": 2.65}, "O3": {"Vzz_1e21_V_per_m2": 14.3, "asymmetry": 0.06, "isotope": "17O", "quadrupole_coupling_size_MHz": 8.85, "highest_NQR_line_MHz": 2.65}, "O4": {"Vzz_1e21_V_per_m2": 13.7, "asymmetry": 0.05, "isotope": "17O", "quadrupole_coupling_size_MHz": 8.5, "highest_NQR_line_MHz": 2.55}, "O5": {"Vzz_1e21_V_per_m2": 14.5, "asymmetry": 0.04, "isotope": "17O", "quadrupole_coupling_size_MHz": 8.96, "highest_NQR_line_MHz": 2.69}, "O6": {"Vzz_1e21_V_per_m2": 14.3, "asymmetry": 0.16, "isotope": "17O", "quadrupole_coupling_size_MHz": 8.87, "highest_NQR_line_MHz": 2.65}, "O7": {"Vzz_1e21_V_per_m2": 13.8, "asymmetry": 0.18, "isotope": "17O", "quadrupole_coupling_size_MHz": 8.55, "highest_NQR_line_MHz": 2.55}, "O8": {"Vzz_1e21_V_per_m2": 13.4, "asymmetry": 0.23, "isotope": "17O", "quadrupole_coupling_size_MHz": 8.32, "highest_NQR_line_MHz": 2.47}, "O9": {"Vzz_1e21_V_per_m2": 14.9, "asymmetry": 0.1, "isotope": "17O", "quadrupole_coupling_size_MHz": 9.24, "highest_NQR_line_MHz": 2.76}}}, "structure": {"cell": {"a": 7.25, "b": 8.605, "c": 13.542, "beta": 99.9}, "sites": [["Cm", "4e", 0.1753, 0.2442, 0.1444], ["I", "4e", 0.1708, 0.708, 0.1125], ["I", "4e", 0.2685, 0.0196, 0.891], ["I", "4e", 0.3284, 0.5426, 0.8592], ["O", "4e", 0.0229, 0.523, 0.3865], ["O", "4e", 0.0286, 0.1698, 0.4844], ["O", "4e", 0.1469, 0.6885, 0.8257], ["O", "4e", 0.1633, 0.5301, 0.1838], ["O", "4e", 0.238, 0.2063, 0.8269], ["O", "4e", 0.3204, 0.0752, 0.0213], ["O", "4e", 0.3396, 0.0289, 0.2343], ["O", "4e", 0.3604, 0.6649, 0.046], ["O", "4e", 0.4763, 0.1727, 0.6327]], "relaxed_in": "r²SCAN", "starting_structure": "a measured one from the Crystallography Open Database"}, "ground_state": {"method": "r²SCAN", "program": "dft", "energy_above_hull_meV_per_atom": 7, "magnetic_order": "antiferromagnetic", "kind_of_order_is_decided_in_this_method": false}, "notes_on_the_results": {"notes": ["In 10²¹ V/m², Vzz comes out as −20.0 (asymmetry 0.96) at Cm. That isn't given as a value, since the f shell may be partly filled, and this calculation can't be relied on for which of its orbitals are filled.", "By Löwdin's projections, I1's p orbital along the axis of Vzz holds 1.18 electrons, and the two across it 0.84 each on average; I2's p orbital along the axis of Vzz holds 1.18 electrons, and the two across it 0.83 each on average; I3's p orbital along the axis of Vzz holds 1.16 electrons, and the two across it 0.84 each on average. These counts move charge from anions to cations, so they compare only between sites with like neighbours, and to about 0.03 electron. In our tests such counts followed large changes of a gradient, but not always those of about 10%.", "Where the asymmetry is near 1, Vzz's sign and axis say little.", "The remaining notes are on the crystal's structure and ground state.", "The crystal lies 7 meV per atom above another structure of this formula, in space group P2_1/c too but with its atoms arranged differently.", "The magnetic order is undecided, since the lowest states are too close to rank with confidence.", "The gap depends on the order: in r²SCAN and on the same k-points, another state, with a net moment of 3.5 μB per formula unit, has a gap that is 0.08 eV narrower.", "The ground state's band edges weren't searched for again with spin–orbit coupling, so its gap with that may be too wide."]}, "run_times": {"this_property": ["r²SCAN single point with electric field gradients (52 atoms, 48 k-points, spin-polarised): 4.4 min on 16 vCPUs (Intel Xeon).", "r²SCAN single point (52 atoms, 48 k-points, spin-polarised): 2.7 min on 16 vCPUs (AMD EPYC).", "Together these used 1.9 vCPU-hours."]}}